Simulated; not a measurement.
{"formula": "C22H8F14N2O4", "space_group": "P-1", "property": "refractive index and optical absorption", "method": {"name": "r²SCAN+rVV10 by independent particles, moved to HSE06's gap, without excitons, local fields, phonons or spin–orbit coupling", "program": "dft", "known_error": "In our tests on three crystals of molecules or rare-gas atoms the refractive index was 6 to 9% too high, partly because their relaxed cells are denser than the measured ones."}, "notes": ["Local fields, which are strong in a molecule or a molecular ion, would lower the index most along its bonds, and can halve the birefringence, though they hardly changed a carbonate's.", "The onsets rest on HSE06's gap, which is too narrow in such crystals, and leave out excitons, which lower a real edge and so take back much of that error, or reverse it. In our two tests, that gap lay 0.3 and 0.4 eV above the measured edge of absorption.", "Coordinates of k are in the reciprocal axes of the conventional cell.", "The remaining notes are on the crystal's structure and ground state.", "In a crystal of molecules, the gap in r²SCAN+rVV10 was typically 35 to 45% narrower than by G₀W₀ in our tests."], "caution": "The crystal's structure or ground state is in some doubt; see the notes after the results.", "structure": {"cell": {"a": 4.846, "b": 10.01, "c": 11.285, "alpha": 67.96, "beta": 81.28, "gamma": 92.61}, "sites": [["C", "2i", -0.0098, 0.4265, 0.3078], ["C", "2i", 0.0863, 0.6757, 0.1192], ["C", "2i", 0.1105, 0.1876, 0.3212], ["C", "2i", 0.2084, 0.5381, 0.2006], ["C", "2i", 0.2538, 0.2914, 0.475], ["C", "2i", 0.3002, 0.7985, 0.0148], ["C", "2i", 0.2764, 0.0659, 0.374], ["C", "2i", 0.2896, 0.9598, 0.3233], ["C", "2i", 0.4118, 0.1661, 0.5277], ["C", "2i", 0.4215, 0.059, 0.4749], ["C", "2i", 0.4461, 0.8436, 0.3723], ["H", "2i", 0.0913, 0.5292, 0.621], ["H", "2i", 0.1762, 0.603, 0.7356], ["H", "2i", 0.1769, 0.9684, 0.2452], ["H", "2i", 0.4563, 0.7594, 0.334], ["O", "2i", 0.0343, 0.8057, 0.7593], ["O", "2i", 0.2338, 0.3855, 0.5182], ["N", "2i", 0.1265, 0.2977, 0.3694], ["F", "2i", 0.0445, 0.2668, 0.7993], ["F", "2i", 0.1023, 0.3632, 0.9413], ["F", "2i", 0.1613, 0.9077, 0.9525], ["F", "2i", 0.3327, 0.4794, 0.1187], ["F", "2i", 0.4156, 0.5789, 0.2536], ["F", "2i", 0.4428, 0.753, 0.9298], ["F", "2i", 0.4821, 0.848, 0.0711]], "relaxed_in": "r²SCAN+rVV10", "starting_structure": "a measured one from the Crystallography Open Database"}, "values": {"refractive_index_at_long_wavelengths": 1.76, "electronic_permittivity": 3.11, "refractive_index_at_589_nm": 1.87, "refractive_index_at_589_nm_by_polarisation": {"at 48° from a": 1.48, "at 27° from c": 1.99, "at 45° from b": 2.09}, "birefringence_at_long_wavelengths": 0.428, "birefringence_at_589_nm": 0.617, "abbe_number": 5.8, "onset_of_direct_absorption_at_1_per_μm_eV": 2.95, "onset_above_band_gap_eV": 0.18, "onset_of_direct_absorption_at_10_per_μm_eV": 2.95, "direct_absorption_at_589_nm_per_μm": 0, "efficiency_of_an_ideal_solar_cell_0.5_μm_thick_by_direct_absorption_percent": 4.7}, "ground_state": {"method": "r²SCAN+rVV10", "program": "dft", "energy_above_hull_meV_per_atom": 204, "magnetic_order": "none"}, "notes_on_the_results": {"notes": ["Every transition is moved up by 0.62 eV, which makes the least direct gap 2.95 eV, as in HSE06. The band gap in HSE06 is 2.76 eV, and without phonons nothing is absorbed between the two.", "The transition across r²SCAN+rVV10's least direct gap, at the zone-boundary point k = (0, 0, 0.5), is weak: its Kane energy 2|p|²/m is 0.84 eV, as a mean over polarisations. The first transition at that point whose mean Kane energy is 1 eV or more lies 0.89 eV higher. But absorption is strong just above that gap, so the transition across the least direct gap doesn't describe the edge.", "Some polarisation reaches 1 per μm at 2.95 eV, and each has done so by 3.84 eV. But they don't all reach it at once until 5.26 eV.", "Up to 10 eV, the mean ε₂, smoothed by 0.1 eV, has 6 peaks, of which the lowest in energy and the most prominent are 3.3 at 3.1 eV, 3.3 at 4.0 eV, 2.3 at 5.2 eV and 2.8 at 6.0 eV.", "Sunlight (AM1.5G) offers 3.4 mA/cm² above the band gap of 2.76 eV, of which a film 500 nm thick on a mirror, with no reflection at its front, absorbs 2.1 by direct transitions. With only the radiative loss of a perfect absorber with that gap, a film's efficiency would be 4.7%.", "The remaining notes are on the crystal's structure and ground state.", "Its volume ends 9% smaller and its cell's a ends 7% shorter than in the measured structure from which it began. The calculation leaves out thermal and zero-point expansion."]}, "run_times": {"this_property": ["HSE06 single point with band energies (50 atoms, 20 k-points, bands at 6 k-points): 19 s on 32 vCPUs (AMD EPYC).", "r²SCAN+rVV10 single point with independent-particle optics (50 atoms, 48 k-points, 235 bands, k·p interpolation between the k-points): 44 s on 16 vCPUs (AMD EPYC).", "r²SCAN+rVV10 single point with independent-particle optics (50 atoms, 48 k-points, 1 k-point for the optics, 65 empty bands): 53 s on 16 vCPUs (Intel Xeon).", "Together these used 36 vCPU-minutes."]}}